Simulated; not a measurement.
{"material": "amorphous SiO₂/largely crystalline HfO₂ with an oxide layer of 50% Bi and 50% Sc, at 3.6×10¹⁴ cations/cm²", "family": "thinner and thicker dipole layers between amorphous silica and largely crystalline hafnia", "design": {"dopant": "Sc", "codopant": "Bi", "share": 50, "cations": 4}, "added_cations_1e14_per_cm2": {"Bi": 1.81, "Sc": 1.81}, "method": "Learned potentials made this structure. NEP89 quenched the two films, and PET-MAD relaxed them, and then, with every mass set to 25 u, melted the middle of the stack at 5000 K, held it at 3200 K for 4.5 ps, cooled it to 1400 K in 9 ps and then to 100 K, and relaxed it. r²SCAN at 500 eV (PAW, Γ point, dipole correction) then relaxed it for up to 12 steps, towards 0.12 eV/Å. Atoms tagged 0 stayed where the potentials put them, and those tagged 2 moved as one body. The undoped stacks' and crystalline oxides' values were calculated beforehand in the DFT code, with the same PAW files. A threshold shift is the vacuum step of a blank, which is the same stack with a layer of HfO₂, less this stack's. The blank's layer has as many cations as this one. What HSE06 adds to the blank is taken from a blank with eight. No cell was tested for whether bonds still join the silica to the hafnia.", "check_against_measurements": "At this dose the method failed its check. With La, Al and Y, mean shifts from the blank were 0.165 V off, where predicting no shift gives 0.166, though the three came out in the measured order. From the stack with no layer, which wasn't the check's zero, they were 0.05 V off. The measured values were interpolated or scaled from other doses, and the other elements and quantities are unchecked at this one. No measured shift was compared for Bi. Measured with Sc alone, in other stacks: −0.05 V for a whole film of its oxide, with fixed charge taken out (Adachi et al., ECS Transactions 11(4), 157, 2007).", "limits": "There is no silicon channel, gate metal or fixed charge, and the layer was put at the interface by hand. The potentials have no explicit long-range electrostatics. PET-MAD's energies favour large dipoles more than r²SCAN's do, so it probably exaggerates differences between layers. The slab's free faces can set its gap. The melt's height is fixed by an assumed volume for each oxide, which the added thickness mostly repeats.", "note": "This is one small glass. Its step scatters from glass to glass by 0.6 to 1.2 V, depending on the layer, so only the mean of many is a prediction. A state's shares are as the DFT code divides it among the atoms, and another division would give other shares.", "zero_of_the_shifts": "The blank only adds HfO₂ to HfO₂, which should shift nothing, yet its vacuum step lies 0.21 ± 0.05 V from that of the stack with no layer, for an unknown cause. So the zero of these shifts is unsure by about that much, and those from the blank were mostly more negative than the measured ones.", "threshold_shift_of_all_cells_V": {"mean": -0.332, "standard_error": 0.062, "cells": 126, "mean_from_the_stack_with_no_layer": -0.119}, "r2SCAN": {"vacuum_step_hafnia_less_silica_eV": -1.034, "slab_gap_eV": 3.402, "highest_filled_state_shares": {"O": 0.96, "Si": 0.0, "Hf": 0.04, "Sc": 0.0, "Bi": 0.0}, "lowest_empty_state_shares": {"O": 0.38, "Si": 0.0, "Hf": 0.07, "Sc": 0.03, "Bi": 0.52}, "threshold_shift_V": 0.047, "largest_force_left_eV_per_angstrom": 0.071, "dopants": {"Bi": {"effective_coordination_number": 3.01, "oxygen_bond_angstrom": 2.125, "share_of_its_oxygens_on_Si": 0.0, "share_of_its_oxygens_on_Hf": 1.0}, "Sc": {"effective_coordination_number": 4.38, "oxygen_bond_angstrom": 2.033, "share_of_its_oxygens_on_Si": 0.78, "share_of_its_oxygens_on_Hf": 0.56}}, "Si_O_Si_bridges": 42, "oxygens_on_one_Si": 12, "O_O_bonds": 0}, "structure_from_the_learned_potentials": {"cell_angstrom": [10.5, 10.5, 28.0], "elements": "O O O O O O Si O O O O Si O Si O O O O O O Si Si O O O Si O O Si Si O O Si O O O Si Si O O O Si O Si O Si O O O O O Si Si Si O O Si Si O Si O Si O Si O O O Si O O O Si O O O Hf O O O Hf Hf Hf O O O Hf Hf O O O O O O O O O O O Hf O O Hf O Hf O Hf O O Hf Hf O O Hf O O Hf Hf Hf O O O O O Hf Hf Hf O O O O O O Hf O O O Hf Hf O O Hf Hf O O O O Sc Bi O O Sc O O Bi", "tags": "1000110101101101010001000110101111010011010010111001100011011011001000101211222212112122121222211111122121122121211221122221211112122112111222121111111111", "positions_angstrom": [[10.211, 7.63, 15.497], [0.661, 9.747, 8.367], [6.392, 0.08, 6.103], [7.056, 6.276, 7.992], [9.821, 2.72, 11.982], [6.741, 4.03, 9.741], [3.548, 4.322, 8.614], [1.623, 3.504, 11.63], [1.014, 5.761, 5.744], [3.279, 9.757, 12.875], [6.979, 7.303, 12.093], [2.032, 4.522, 6.043], [3.846, 7.545, 11.315], [6.293, 10.086, 10.025], [0.21, 8.219, 6.249], [8.565, 2.14, 9.674], [8.786, 9.761, 7.092], [3.62, 5.381, 9.826], [6.623, 9.384, 8.517], [3.448, 2.837, 9.262], [7.683, 5.137, 8.923], [3.494, 9.11, 11.384], [4.848, 4.446, 7.645], [6.923, 8.059, 6.167], [3.56, 4.6, 5.392], [10.364, 5.514, 9.558], [5.337, 5.368, 11.856], [0.083, 6.417, 8.156], [1.524, 10.38, 9.62], [8.781, 2.547, 8.117], [6.414, 9.449, 13.562], [2.851, 5.523, 12.432], [2.622, 9.425, 14.352], [9.243, 1.378, 17.28], [0.452, 0.403, 5.989], [0.149, 3.882, 9.603], [10.4, 6.648, 6.546], [6.131, 1.59, 6.67], [0.737, 5.973, 10.867], [8.87, 8.591, 13.3], [1.228, 3.154, 5.594], [1.353, 5.059, 12.094], [7.602, 1.926, 7.229], [0.953, 1.858, 6.556], [1.969, 9.291, 10.741], [5.069, 4.354, 6.038], [8.787, 5.769, 9.942], [4.85, 9.695, 10.676], [6.259, 1.228, 10.06], [2.431, 1.623, 7.165], [10.278, 2.245, 7.61], [0.411, 2.745, 10.798], [7.135, 2.552, 10.427], [3.51, 1.493, 8.357], [5.62, 2.829, 5.718], [5.017, 1.381, 7.823], [7.443, 8.809, 12.49], [6.216, 6.177, 12.955], [8.871, 6.285, 6.059], [3.932, 5.951, 11.311], [0.857, 1.268, 10.214], [7.275, 6.494, 6.401], [1.467, 10.426, 14.93], [8.874, 8.374, 14.929], [2.263, 4.556, 7.655], [8.531, 4.134, 7.985], [7.472, 9.617, 11.072], [10.399, 9.663, 6.922], [6.222, 5.468, 5.646], [3.064, 0.186, 9.166], [2.166, 7.862, 14.257], [7.186, 9.444, 6.982], [7.631, 8.954, 18.812], [4.098, 10.133, 22.596], [4.117, 1.298, 18.915], [9.273, 7.679, 18.577], [9.334, 2.487, 20.595], [7.594, 7.693, 22.551], [7.6, 10.136, 22.599], [5.846, 3.734, 22.179], [5.942, 2.643, 18.431], [7.597, 1.076, 21.074], [2.625, 1.64, 16.719], [7.227, 1.203, 18.929], [4.096, 2.44, 22.546], [0.598, 0.376, 16.902], [4.1, 6.321, 21.073], [9.347, 10.457, 20.785], [3.932, 9.578, 15.373], [4.095, 4.884, 22.604], [7.652, 7.376, 15.452], [2.34, 2.48, 20.593], [0.601, 4.88, 22.608], [9.342, 7.734, 20.593], [5.849, 10.458, 20.781], [7.387, 3.816, 17.617], [9.866, 9.42, 17.762], [5.977, 9.366, 16.982], [2.253, 2.68, 18.527], [0.246, 2.414, 15.739], [0.61, 6.912, 18.907], [5.85, 8.986, 22.171], [5.843, 2.484, 20.59], [4.004, 5.324, 16.907], [7.596, 4.885, 22.608], [9.525, 3.384, 17.174], [7.13, 2.768, 12.023], [0.591, 2.438, 22.549], [9.344, 3.735, 22.183], [5.926, 7.802, 18.469], [5.849, 5.205, 20.789], [4.066, 3.8, 18.183], [7.597, 6.324, 21.078], [4.059, 6.469, 18.858], [7.769, 2.97, 14.975], [2.351, 8.983, 22.171], [0.601, 6.318, 21.076], [7.897, 10.397, 17.454], [4.22, 8.977, 18.705], [2.356, 7.73, 20.586], [7.59, 2.442, 22.551], [4.104, 7.691, 22.544], [9.349, 5.208, 20.796], [2.454, 7.838, 18.48], [4.097, 1.072, 21.071], [1.225, 6.402, 15.091], [9.216, 5.046, 16.105], [7.641, 6.493, 18.892], [0.969, 1.153, 18.792], [0.606, 7.689, 22.543], [7.325, 5.204, 13.698], [2.349, 5.202, 20.786], [9.348, 8.987, 22.176], [2.496, 6.768, 16.764], [8.522, 9.805, 15.596], [0.599, 10.13, 22.602], [7.238, 5.294, 15.832], [4.087, 10.45, 17.326], [5.365, 4.21, 15.7], [2.345, 10.454, 20.782], [0.596, 1.07, 21.076], [2.347, 3.734, 22.179], [2.139, 9.578, 17.498], [5.85, 7.733, 20.586], [0.539, 5.233, 13.5], [2.436, 4.596, 15.638], [5.729, 8.442, 15.078], [2.047, 2.639, 14.817], [5.285, 6.765, 14.13], [0.684, 3.834, 18.166], [8.512, 3.545, 13.154], [5.687, 1.462, 16.728], [5.714, 6.491, 16.858], [5.821, 2.336, 14.784]]}, "structure_after_r2SCAN": {"cell_angstrom": [10.5, 10.5, 28.0], "elements": "O O O O O O Si O O O O Si O Si O O O O O O Si Si O O O Si O O Si Si O O Si O O O Si Si O O O Si O Si O Si O O O O O Si Si Si O O Si Si O Si O Si O Si O O O Si O O O Si O O O Hf O O O Hf Hf Hf O O O Hf Hf O O O O O O O O O O O Hf O O Hf O Hf O Hf O O Hf Hf O O Hf O O Hf Hf Hf O O O O O Hf Hf Hf O O O O O O Hf O O O Hf Hf O O Hf Hf O O O O Sc Bi O O Sc O O Bi", "tags": "1000110101101101010001000110101111010011010010111001100011011011001000101211222212112122121222211111122121122121211221122221211112122112111222121111111111", "positions_angstrom": [[10.308, 7.634, 15.364], [0.661, 9.747, 8.367], [6.392, 0.08, 6.103], [7.056, 6.276, 7.992], [9.97, 2.636, 11.955], [6.753, 4.021, 9.726], [3.548, 4.322, 8.614], [1.734, 3.489, 11.475], [1.014, 5.761, 5.744], [3.343, 9.779, 12.682], [7.022, 7.292, 11.835], [2.032, 4.522, 6.043], [3.934, 7.514, 11.258], [6.351, 10.122, 9.991], [0.21, 8.219, 6.249], [8.59, 2.133, 9.669], [8.786, 9.761, 7.092], [3.594, 5.39, 9.802], [6.623, 9.384, 8.517], [3.448, 2.837, 9.262], [7.683, 5.137, 8.923], [3.553, 9.068, 11.238], [4.848, 4.446, 7.645], [6.923, 8.059, 6.167], [3.56, 4.6, 5.392], [10.37, 5.492, 9.517], [5.382, 5.292, 11.733], [0.083, 6.417, 8.156], [1.538, 10.332, 9.601], [8.781, 2.547, 8.117], [6.578, 9.421, 13.386], [2.866, 5.512, 12.396], [2.616, 9.338, 14.082], [9.328, 1.381, 16.972], [0.452, 0.403, 5.989], [0.149, 3.861, 9.568], [10.4, 6.648, 6.546], [6.131, 1.59, 6.67], [0.805, 5.973, 10.762], [8.999, 8.46, 13.063], [1.228, 3.154, 5.594], [1.402, 5.02, 11.947], [7.602, 1.926, 7.229], [0.953, 1.858, 6.556], [2.007, 9.175, 10.633], [5.069, 4.354, 6.038], [8.805, 5.74, 9.944], [4.911, 9.664, 10.567], [6.28, 1.265, 10.128], [2.431, 1.623, 7.165], [10.278, 2.245, 7.61], [0.482, 2.706, 10.723], [7.195, 2.581, 10.454], [3.51, 1.493, 8.357], [5.62, 2.829, 5.718], [5.017, 1.381, 7.823], [7.567, 8.757, 12.297], [6.32, 6.156, 12.741], [8.871, 6.285, 6.059], [3.97, 5.929, 11.278], [0.892, 1.224, 10.173], [7.275, 6.494, 6.401], [1.481, 10.372, 14.6], [9.016, 8.398, 14.702], [2.263, 4.556, 7.655], [8.531, 4.134, 7.985], [7.596, 9.646, 10.942], [10.399, 9.663, 6.922], [6.222, 5.468, 5.646], [3.064, 0.186, 9.166], [2.082, 7.808, 13.904], [7.186, 9.444, 6.982], [7.723, 8.9, 18.43], [4.174, 10.091, 22.153], [4.19, 1.289, 18.498], [9.361, 7.611, 18.102], [9.411, 2.445, 20.152], [7.671, 7.651, 22.108], [7.677, 10.094, 22.156], [5.922, 3.692, 21.736], [5.987, 2.63, 18.009], [7.673, 1.034, 20.631], [2.678, 1.606, 16.312], [7.272, 1.179, 18.497], [4.172, 2.398, 22.103], [0.616, 0.318, 16.522], [4.177, 6.279, 20.63], [9.424, 10.415, 20.342], [3.926, 9.411, 15.1], [4.171, 4.842, 22.161], [7.77, 7.477, 15.299], [2.417, 2.438, 20.151], [0.677, 4.838, 22.166], [9.419, 7.692, 20.15], [5.926, 10.416, 20.339], [7.466, 3.837, 17.278], [9.938, 9.421, 17.483], [6.073, 9.437, 16.626], [2.324, 2.661, 18.104], [0.282, 2.413, 15.303], [0.692, 6.862, 18.474], [5.926, 8.944, 21.728], [5.92, 2.442, 20.148], [4.083, 5.306, 16.5], [7.672, 4.843, 22.165], [9.59, 3.35, 16.77], [7.321, 2.875, 12.03], [0.667, 2.396, 22.106], [9.421, 3.693, 21.74], [6.004, 7.832, 18.076], [5.925, 5.163, 20.346], [4.139, 3.788, 17.771], [7.674, 6.282, 20.636], [4.122, 6.444, 18.438], [7.967, 3.024, 14.798], [2.428, 8.94, 21.728], [0.678, 6.276, 20.633], [7.996, 10.376, 17.113], [4.281, 8.962, 18.29], [2.433, 7.688, 20.144], [7.666, 2.4, 22.108], [4.181, 7.649, 22.101], [9.425, 5.166, 20.353], [2.522, 7.823, 18.071], [4.174, 1.03, 20.628], [1.236, 6.334, 14.841], [9.358, 5.114, 15.78], [7.711, 6.444, 18.407], [1.051, 1.139, 18.385], [0.682, 7.647, 22.1], [7.48, 5.286, 13.513], [2.425, 5.16, 20.343], [9.425, 8.945, 21.733], [2.581, 6.746, 16.354], [8.82, 9.903, 15.259], [0.675, 10.087, 22.159], [7.351, 5.359, 15.65], [4.141, 10.451, 16.935], [5.51, 4.248, 15.332], [2.422, 10.412, 20.34], [0.673, 1.028, 20.633], [2.423, 3.692, 21.736], [2.178, 9.566, 17.139], [5.926, 7.691, 20.144], [0.458, 5.101, 13.281], [2.511, 4.528, 15.278], [5.771, 8.405, 14.828], [2.11, 2.574, 14.43], [5.35, 6.753, 13.868], [0.761, 3.806, 17.731], [8.842, 3.698, 13.112], [5.699, 1.499, 16.294], [5.742, 6.562, 16.469], [6.039, 2.413, 14.36]]}, "run_times": ["melt and quench of 2 cells with the learned potential PET-MAD, 64 runs (154 atoms): 2,175 to 4,203 s each on 4 vCPUs (AMD EPYC, Intel Xeon).", "r²SCAN relaxation, 128 runs (154 atoms): 75 to 1,168 s each on 16 vCPUs (AMD EPYC, Intel Xeon).", "HSE06 single point, 4 runs (154 atoms): 345 to 671 s each on 16 vCPUs (AMD EPYC, Intel Xeon)."]}